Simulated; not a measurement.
{"subject": "Diffusion of Re along the Σ9 (114)[1-10] symmetric tilt boundary of W (bcc)", "series": ["Solutes and the host's own atoms diffusing along the Σ9 (114)[1-10] symmetric tilt boundary of W (bcc), in which the moving element changes", "Diffusion of Re along grain boundaries of W (bcc), in which the boundary changes", "Diffusion of Re along the Σ9 (114)[1-10] symmetric tilt boundary of metals, in which the host changes"], "method": "Plane-wave PAW r²SCAN, at a cutoff of 420 eV, with no spin–orbit coupling, zero-point energy, tunnelling or entropy. The periodic cell has 136 sites and one defect, 9.0 Å from its images. Its size is fixed, as are the atoms at its second boundary, 13.0 Å away. The perfect crystal's cell has 128 sites, and meshes that are about as dense. A learned potential proposed the defect's forms and the hops between them, some of several atoms at once, within about 4.5 Å of the boundary. An optimiser of ours then relaxed on r²SCAN's forces the forms that might be lowest, and the forms and saddles of the lowest routes, aiming at 0.03 eV/Å, on 4 k-points and with a Gaussian smearing of 0.25 eV. Those runs had no spin. It passed by those of the host's hops that the potential, corrected by the case's DFT results, put about 0.3 eV or more under their route's top. For some lesser hop it found only a path that stays under the route's top, and no saddle. Hops in which atoms pass from site to site in a ring round the cell were left out. Each relaxed hop was traced from end to end, in steps that move no atom by more than about 1 Å, so a short one may have no points but its ends and its top. No frequencies were calculated. Each energy is a single point on 24 k-points, with a search for lower electronic states, extrapolated from a smearing of 0.15 eV. There the program solves a few k-points and interpolates to the rest, and the search's trials take a coarser mesh. The other methods are such single points on r²SCAN's deciding structures, on 24 k-points, scaled to their own volume of W: PBEsol (330 eV, lengths × 0.9952) and RPBE (330 eV, lengths × 1.0091). Lengths, charges and moments are r²SCAN's. A route is a chain of hops that carries Re on without end, at least partly along the named direction, and its migration barrier is its highest point over that defect's lowest form. A guest and its vacancy or extra atom travel together, within about half the cell's width, so routes on which they part are left out. Each activation energy counts from the lowest state in its own cell, so where the boundary binds the mover it can have a higher one than the crystal and still carry more. An activation energy adds the cost of forming that defect from the lowest state of Re in the same cell, with the host's atoms taken from or given to the perfect crystal.", "known_errors": "In random cases without a gap, a second search, twice as hard and on another potential, changed the easiest direction's value by 0.03 eV on average (2% of the mean value), and by over 0.1 eV in 4 of 32, and the other direction's by 0.02 eV on average (1% of the mean value), and by over 0.1 eV in 3 of 32. In tests, mostly of metals' grain boundaries, a new search in a cell of about twice the area changed the easiest direction's value by 0.15 eV on average (8% of the mean value), and by over 0.1 eV in 7 of 12, and the other direction's by 0.13 eV on average (6% of the mean value), and by over 0.1 eV in 3 of 11. One ordered boundary or interface at 0 K isn't a real one, which is more disordered and has many routes.", "lab_check": "This sort missed its lab check, of activation energies in metals. Differences between guests in one metal were off by 0.41 eV, or 148% of their measured size. Differences between metals' self-diffusion were off by 0.50 eV, or 54% of their measured size. Most guests' measurements are of the triple product, which includes segregation, and were compared with the route's top over the guest in the perfect crystal. The median of three of our higher-energy boundaries stood for a polycrystal. Each was taken in its easiest direction, though a real polycrystal needs the harder ones too.", "clean_boundary": {"method": "r²SCAN", "crystal": "bcc", "sigma": 9, "disorientation_deg": 38.94, "energy_J_m2": 2.654, "excess_volume_A": 0.35, "work_of_separation_J_m2": 5.47, "roomiest_hole_radius_A": 2.22, "roomiest_hole_radius_in_the_bulk_A": 1.77, "repeat_in_coincidence_cells": 1, "found_by": "A search of 4,197 trials on interatomic potentials, ranked by the learned PET-MAD, varied the grains' slide, the boundary's number of atoms and its repeat, at the crystal's composition. r²SCAN relaxed the lowest candidates, and this is the lowest of those that ended soundly, or the simplest that ties with it."}, "in_the_perfect_crystal": [{"defect": "Re on a site", "searched": {"PET-MAD": {"starts": 5, "forms": 1}, "r²SCAN": {"forms": 1}}, "forms": [{"form": "A", "Re": {"neighbours_A": {"W": [2.74, 2.74, 2.74, 2.74, 2.74, 2.74, 2.74, 2.74, 3.16, 3.16, 3.16, 3.16, 3.16, 3.16]}, "next_atom_beyond_those_A": 4.48, "Voronoi_volume_A3": 15.8, "from_the_nearest_W_site_A": 0.0, "Bader_charge_e": -0.71}, "over_the_lowest_form_eV": {"r²SCAN": 0.0}}], "lowest_form_over_the_lowest_state_of_Re_here_eV": {"r²SCAN": 0.0, "PBEsol": 0.0, "RPBE": 0.0}}, {"defect": "Re in place of W, with one W vacancy", "searched": {"PET-MAD": {"starts": 25, "forms": 5, "paths": 13}, "r²SCAN": {"forms": 2, "paths": 2}}, "forms": [{"form": "A", "Re": {"neighbours_A": {"W": [2.7, 2.7, 2.7, 2.7, 2.76, 2.76, 2.76, 2.76, 3.16, 3.16, 3.16, 3.16, 3.2]}, "next_atom_beyond_those_A": 4.43, "Voronoi_volume_A3": 16.0, "from_the_nearest_W_site_A": 0.04, "Bader_charge_e": -0.8}, "emptiest_W_site_before_it_was_emptied": {"neighbours_A": {"W": [2.74, 2.74, 2.74, 2.74, 2.74, 2.74, 2.74, 2.74, 3.17, 3.17, 3.17, 3.17, 3.17, 3.17]}, "next_atom_beyond_those_A": 4.48, "Voronoi_volume_A3": 15.9}, "nearest_atom_to_that_site_now_A": 2.71, "Re_to_that_A": 3.13, "over_the_lowest_form_eV": {"r²SCAN": 0.0}}, {"form": "B", "Re": {"neighbours_A": {"W": [2.71, 2.71, 2.71, 2.71, 2.73, 2.73, 2.74, 3.15, 3.15, 3.15, 3.17, 3.17, 3.17]}, "next_atom_beyond_those_A": 4.46, "Voronoi_volume_A3": 17.2, "from_the_nearest_W_site_A": 0.0, "Bader_charge_e": -0.63}, "emptiest_W_site_before_it_was_emptied": {"neighbours_A": {"W": [2.74, 2.74, 2.74, 2.74, 2.74, 2.74, 2.74, 2.74, 3.17, 3.17, 3.17, 3.17, 3.17, 3.17]}, "next_atom_beyond_those_A": 4.48, "Voronoi_volume_A3": 15.9}, "nearest_atom_to_that_site_now_A": 2.71, "Re_to_that_A": 2.75, "over_the_lowest_form_eV": {"r²SCAN": 0.0}}], "lowest_form_over_the_lowest_state_of_Re_here_eV": {"r²SCAN": 3.34, "PBEsol": 3.18, "RPBE": 2.97}, "main_hops": [{"hop": 1, "between_forms": ["B", "B"], "atoms_that_move_A": [["Re", 2.75]], "Re_at_the_top": {"neighbours_A": {"W": [2.65, 2.65, 2.66, 2.67, 2.67, 2.67]}, "next_atom_beyond_those_A": 3.27, "Voronoi_volume_A3": 19.3, "Bader_charge_e": -0.46}, "top_over_its_two_ends_eV": {"r²SCAN": [1.97, 1.97]}, "top_over_the_lowest_form_eV": {"r²SCAN": 1.97}}], "lowest_route_in_any_direction": {"hops_in_a_repeat": 5, "repeat_A": 2.74, "highest_hop": 1, "migration_barrier_eV": {"r²SCAN": 1.97, "PBEsol": 1.76, "RPBE": 1.7}}}, {"defect": "Re as an interstitial, or on a site beside an interstitial W atom", "not_calculated": "The learned potential put this defect's forms, and any routes that it found, over 1 eV above another's."}], "at_the_boundary": [{"defect": "Re on a site", "searched": {"PET-MAD": {"starts": 28, "forms": 13}, "r²SCAN": {"forms": 2}}, "forms": [{"form": "A", "Re": {"height_A": 0.06, "neighbours_A": {"W": [2.57, 2.6, 2.64, 2.67, 2.68, 2.68, 2.68, 2.97, 2.99, 3.08, 3.08]}, "next_atom_beyond_those_A": 4.27, "Voronoi_volume_A3": 15.3, "from_the_nearest_W_site_A": 0.02, "Bader_charge_e": -0.93}, "over_the_lowest_form_eV": {"r²SCAN": 0.0}}], "lowest_form_over_the_lowest_state_of_Re_here_eV": {"r²SCAN": 0.0, "PBEsol": 0.0, "RPBE": 0.0}}, {"defect": "Re in place of W, with one W vacancy", "searched": {"PET-MAD": {"starts": 282, "forms": 315, "paths": 657}, "r²SCAN": {"forms": 35, "paths": 25, "further_tops_looked_at": 17}}, "forms": [{"form": "A", "Re": {"height_A": 0.06, "neighbours_A": {"W": [2.58, 2.61, 2.66, 2.66, 2.66, 2.67, 2.67, 2.95, 2.96, 3.03, 3.03]}, "next_atom_beyond_those_A": 4.26, "Voronoi_volume_A3": 15.1, "from_the_nearest_W_site_A": 0.03, "Bader_charge_e": -0.94}, "emptiest_W_site_before_it_was_emptied": {"height_A": 2.02, "neighbours_A": {"W": [2.59, 2.67, 2.68, 2.72, 2.72, 2.79, 3.11, 3.11, 3.15, 3.2, 3.2, 3.31, 3.31]}, "next_atom_beyond_those_A": 4.14, "Voronoi_volume_A3": 17.3}, "nearest_atom_to_that_site_now_A": 1.48, "Re_to_that_A": 5.19, "host_atoms_well_off_their_sites": 1, "over_the_lowest_form_eV": {"r²SCAN": 0.0}}, {"form": "B", "Re": {"height_A": 0.03, "neighbours_A": {"W": [2.53, 2.58, 2.62, 2.63, 2.67, 2.74, 2.82, 3.02, 3.09, 3.13, 3.14]}, "next_atom_beyond_those_A": 4.1, "Voronoi_volume_A3": 15.9, "from_the_nearest_W_site_A": 0.11, "Bader_charge_e": -0.82}, "emptiest_W_site_before_it_was_emptied": {"height_A": 2.02, "neighbours_A": {"W": [2.59, 2.67, 2.68, 2.72, 2.72, 2.79, 3.11, 3.11, 3.15, 3.2, 3.2, 3.31, 3.31]}, "next_atom_beyond_those_A": 4.14, "Voronoi_volume_A3": 17.3}, "nearest_atom_to_that_site_now_A": 1.51, "Re_to_that_A": 4.32, "host_atoms_well_off_their_sites": 1, "over_the_lowest_form_eV": {"r²SCAN": 0.09}}, {"form": "C", "Re": {"height_A": 1.29, "neighbours_A": {"W": [2.62, 2.63, 2.63, 2.65, 2.66, 2.68]}, "next_atom_beyond_those_A": 3.07, "Voronoi_volume_A3": 17.0, "from_the_nearest_W_site_A": 0.03, "Bader_charge_e": -0.75}, "emptiest_W_site_before_it_was_emptied": {"height_A": 0.05, "neighbours_A": {"W": [2.59, 2.63, 2.68, 2.69, 2.69, 2.69, 2.69, 2.98, 3.01, 3.08, 3.08]}, "next_atom_beyond_those_A": 4.28, "Voronoi_volume_A3": 15.6}, "nearest_atom_to_that_site_now_A": 2.25, "Re_to_that_A": 2.69, "over_the_lowest_form_eV": {"r²SCAN": 0.3}}, {"form": "D", "Re": {"height_A": 1.43, "neighbours_A": {"W": [2.62, 2.63, 2.63, 2.65, 2.66, 2.69, 2.96, 3.05, 3.08, 3.17, 3.3, 3.32]}, "next_atom_beyond_those_A": 4.31, "Voronoi_volume_A3": 16.7, "from_the_nearest_W_site_A": 0.02, "Bader_charge_e": -0.73}, "emptiest_W_site_before_it_was_emptied": {"height_A": 0.05, "neighbours_A": {"W": [2.59, 2.63, 2.68, 2.69, 2.69, 2.69, 2.69, 2.98, 3.01, 3.08, 3.08]}, "next_atom_beyond_those_A": 4.28, "Voronoi_volume_A3": 15.6}, "nearest_atom_to_that_site_now_A": 2.32, "Re_to_that_A": 2.69, "over_the_lowest_form_eV": {"r²SCAN": 0.33}}, {"form": "E", "Re": {"height_A": 0.11, "neighbours_A": {"W": [2.56, 2.56, 2.57, 2.65, 2.7, 2.72, 2.86, 3.0, 3.0, 3.12]}, "next_atom_beyond_those_A": 4.16, "Voronoi_volume_A3": 16.5, "from_the_nearest_W_site_A": 0.08, "Bader_charge_e": -0.87}, "emptiest_W_site_before_it_was_emptied": {"height_A": 1.45, "neighbours_A": {"W": [2.68, 2.68, 2.69, 2.69, 2.7, 2.7, 2.76, 2.84, 3.11, 3.18, 3.18, 3.28, 3.28]}, "next_atom_beyond_those_A": 4.38, "Voronoi_volume_A3": 16.1}, "nearest_atom_to_that_site_now_A": 2.49, "Re_to_that_A": 2.62, "over_the_lowest_form_eV": {"r²SCAN": 0.65}}, {"form": "F", "Re": {"height_A": 0.01, "neighbours_A": {"W": [2.56, 2.57, 2.6, 2.65, 2.68, 2.75, 2.81, 3.01, 3.02, 3.14]}, "next_atom_beyond_those_A": 4.12, "Voronoi_volume_A3": 16.7, "from_the_nearest_W_site_A": 0.11, "Bader_charge_e": -0.87}, "emptiest_W_site_before_it_was_emptied": {"height_A": 1.31, "neighbours_A": {"W": [2.68, 2.68, 2.69, 2.69, 2.69, 2.69, 2.76, 3.11, 3.17, 3.2, 3.2, 3.46, 3.46]}, "next_atom_beyond_those_A": 4.25, "Voronoi_volume_A3": 16.9}, "nearest_atom_to_that_site_now_A": 2.47, "Re_to_that_A": 2.59, "over_the_lowest_form_eV": {"r²SCAN": 0.66}}, {"form": "G", "Re": {"height_A": 2.13, "neighbours_A": {"W": [2.62, 2.62, 2.74, 2.74, 2.88, 3.0, 3.0, 3.18, 3.23, 3.24, 3.3, 3.3]}, "next_atom_beyond_those_A": 4.1, "Voronoi_volume_A3": 19.6, "from_the_nearest_W_site_A": 0.11, "Bader_charge_e": -0.56}, "emptiest_W_site_before_it_was_emptied": {"height_A": 1.45, "neighbours_A": {"W": [2.68, 2.68, 2.69, 2.69, 2.7, 2.7, 2.76, 2.84, 3.11, 3.18, 3.18, 3.28, 3.28]}, "next_atom_beyond_those_A": 4.38, "Voronoi_volume_A3": 16.1}, "nearest_atom_to_that_site_now_A": 2.5, "Re_to_that_A": 2.58, "over_the_lowest_form_eV": {"r²SCAN": 1.36}}, {"form": "H", "Re": {"height_A": 2.16, "neighbours_A": {"W": [2.57, 2.64, 2.64, 2.7, 2.7, 2.81, 3.02, 3.02, 3.13, 3.18, 3.18, 3.32, 3.34]}, "next_atom_beyond_those_A": 4.16, "Voronoi_volume_A3": 16.6, "from_the_nearest_W_site_A": 0.04, "Bader_charge_e": -0.68}, "emptiest_W_site_before_it_was_emptied": {"height_A": 1.31, "neighbours_A": {"W": [2.68, 2.68, 2.69, 2.69, 2.69, 2.69, 2.76, 3.11, 3.17, 3.2, 3.2, 3.46, 3.46]}, "next_atom_beyond_those_A": 4.25, "Voronoi_volume_A3": 16.9}, "nearest_atom_to_that_site_now_A": 1.66, "Re_to_that_A": 4.29, "host_atoms_well_off_their_sites": 1, "over_the_lowest_form_eV": {"r²SCAN": 1.78}}], "lowest_form_over_the_lowest_state_of_Re_here_eV": {"r²SCAN": 2.08, "PBEsol": 1.98, "RPBE": 1.9}, "main_hops": [{"hop": 1, "between_forms": ["F", "C"], "atoms_that_move_A": [["Re", 2.59]], "Re_at_the_top": {"height_A": 0.62, "neighbours_A": {"W": [2.43, 2.5, 2.61, 2.61]}, "next_atom_beyond_those_A": 2.93, "Voronoi_volume_A3": 18.3, "Bader_charge_e": -0.69}, "top_over_its_two_ends_eV": {"r²SCAN": [1.62, 1.99]}, "top_over_the_lowest_form_eV": {"r²SCAN": 2.28}}, {"hop": 2, "between_forms": ["E", "D"], "atoms_that_move_A": [["Re", 2.61]], "Re_at_the_top": {"height_A": 0.76, "neighbours_A": {"W": [2.43, 2.51, 2.62, 2.62, 2.84, 3.05]}, "next_atom_beyond_those_A": 3.21, "Voronoi_volume_A3": 18.3, "Bader_charge_e": -0.7}, "top_over_its_two_ends_eV": {"r²SCAN": [1.73, 2.05]}, "top_over_the_lowest_form_eV": {"r²SCAN": 2.38}}, {"hop": 3, "between_forms": ["G", "H"], "atoms_that_move_A": [["W", 1.56]], "W_at_the_top": {"height_A": 0.64, "neighbours_A": {"W": [2.51, 2.64, 2.64, 2.85, 2.85, 2.94, 2.95]}, "next_atom_beyond_those_A": 3.29, "Voronoi_volume_A3": 19.2, "Bader_charge_e": -0.01}, "top_over_its_two_ends_eV": {"r²SCAN": [1.08, 0.65]}, "top_over_the_lowest_form_eV": {"r²SCAN": 2.44}}], "lowest_route_along_[1-10]": {"hops_in_a_repeat": 12, "repeat_A": {"[1-10]": 4.48, "[22-1]": 0.0}, "highest_hop": 1, "migration_barrier_eV": {"r²SCAN": 2.28, "PBEsol": 2.18, "RPBE": 2.13}}, "lowest_route_along_[22-1]": {"hops_in_a_repeat": 19, "repeat_A": {"[1-10]": 2.24, "[22-1]": 4.75}, "highest_hop": 3, "migration_barrier_eV": {"r²SCAN": 2.44, "PBEsol": 2.35, "RPBE": 2.25}}}, {"defect": "Re as an interstitial, or on a site beside an interstitial W atom", "searched": {"PET-MAD": {"starts": 184, "forms": 88, "paths": 891}, "r²SCAN": {"forms": 16, "paths": 11, "further_tops_looked_at": 45}}, "forms": [{"form": "A", "Re": {"height_A": 0.05, "neighbours_A": {"W": [2.41, 2.56, 2.57, 2.61, 2.62, 2.65, 2.74]}, "next_atom_beyond_those_A": 3.29, "Voronoi_volume_A3": 15.9, "from_the_nearest_W_site_A": 1.33, "Bader_charge_e": -0.64}, "host_atoms_well_off_their_sites": 1, "over_the_lowest_form_eV": {"r²SCAN": 0.0}}, {"form": "B", "Re": {"height_A": 0.1, "neighbours_A": {"W": [2.41, 2.54, 2.58, 2.61, 2.64, 2.65, 2.75]}, "next_atom_beyond_those_A": 3.29, "Voronoi_volume_A3": 15.9, "from_the_nearest_W_site_A": 1.31, "Bader_charge_e": -0.64}, "host_atoms_well_off_their_sites": 1, "over_the_lowest_form_eV": {"r²SCAN": 0.02}}, {"form": "C", "Re": {"height_A": 0.05, "neighbours_A": {"W": [2.41, 2.56, 2.56, 2.61, 2.63, 2.64, 2.74]}, "next_atom_beyond_those_A": 3.3, "Voronoi_volume_A3": 15.9, "from_the_nearest_W_site_A": 1.33, "Bader_charge_e": -0.64}, "host_atoms_well_off_their_sites": 1, "over_the_lowest_form_eV": {"r²SCAN": 0.07}}, {"form": "D", "Re": {"height_A": 0.55, "neighbours_A": {"W": [2.4, 2.48, 2.54, 2.66, 2.67, 2.82, 2.89, 2.97, 2.98]}, "next_atom_beyond_those_A": 3.21, "Voronoi_volume_A3": 15.4, "from_the_nearest_W_site_A": 1.62, "Bader_charge_e": -0.81}, "host_atoms_well_off_their_sites": 2, "over_the_lowest_form_eV": {"r²SCAN": 0.37}}, {"form": "E", "Re": {"height_A": 1.6, "neighbours_A": {"W": [2.49, 2.58, 2.68, 2.68, 2.74, 2.74, 2.76, 2.81, 2.97, 3.05, 3.09, 3.09]}, "next_atom_beyond_those_A": 3.55, "Voronoi_volume_A3": 15.1, "from_the_nearest_W_site_A": 0.22, "Bader_charge_e": -0.67}, "W_atom_farthest_off_a_site": {"height_A": 0.41, "neighbours_A": {"W": [2.44, 2.57, 2.71, 2.71, 2.82, 2.88, 2.96, 2.96, 3.18, 3.18], "Re": [2.49]}, "next_atom_beyond_those_A": 3.84, "Voronoi_volume_A3": 15.6, "from_the_nearest_W_site_A": 1.53}, "Re_to_that_A": 2.49, "host_atoms_well_off_their_sites": 2, "over_the_lowest_form_eV": {"r²SCAN": 0.79}}, {"form": "F", "Re": {"height_A": 1.3, "neighbours_A": {"W": [2.31, 2.49, 2.56, 2.56, 2.65, 2.66, 2.9]}, "next_atom_beyond_those_A": 3.14, "Voronoi_volume_A3": 15.2, "from_the_nearest_W_site_A": 0.96, "Bader_charge_e": -0.69}, "W_atom_farthest_off_a_site": {"height_A": 1.0, "neighbours_A": {"Re": [2.31], "W": [2.5, 2.6, 2.61, 2.71, 2.72, 2.86]}, "next_atom_beyond_those_A": 3.09, "Voronoi_volume_A3": 15.7, "from_the_nearest_W_site_A": 1.36}, "Re_to_that_A": 2.31, "host_atoms_well_off_their_sites": 1, "over_the_lowest_form_eV": {"r²SCAN": 1.05}}, {"form": "G", "Re": {"height_A": 1.49, "neighbours_A": {"W": [2.57, 2.64, 2.67, 2.69, 2.69, 2.74, 2.8, 2.82, 3.07, 3.2]}, "next_atom_beyond_those_A": 3.35, "Voronoi_volume_A3": 16.0, "from_the_nearest_W_site_A": 0.18, "Bader_charge_e": -0.76}, "W_atom_farthest_off_a_site": {"height_A": 1.05, "neighbours_A": {"W": [2.32, 2.47, 2.59, 2.61, 2.72, 2.74, 2.82]}, "next_atom_beyond_those_A": 3.07, "Voronoi_volume_A3": 15.5, "from_the_nearest_W_site_A": 1.4}, "Re_to_that_A": 3.8, "host_atoms_well_off_their_sites": 2, "over_the_lowest_form_eV": {"r²SCAN": 1.55}}], "lowest_form_over_the_lowest_state_of_Re_here_eV": {"r²SCAN": 1.67, "PBEsol": 1.59, "RPBE": 1.46}, "main_hops": [{"hop": 1, "between_forms": ["A", "F"], "atoms_that_move_A": [["Re", 1.82], ["W", 1.54]], "Re_at_the_top": {"height_A": 0.9, "neighbours_A": {"W": [2.31, 2.39]}, "next_atom_beyond_those_A": 2.63, "Voronoi_volume_A3": 15.7, "Bader_charge_e": -0.71}, "top_over_its_two_ends_eV": {"r²SCAN": [1.42, 0.38]}, "top_over_the_lowest_form_eV": {"r²SCAN": 1.42}}, {"hop": 2, "between_forms": ["D", "G"], "atoms_that_move_A": [["Re", 1.5], ["W", 1.4]], "Re_at_the_top": {"height_A": 1.19, "neighbours_A": {"W": [2.43, 2.59, 2.66, 2.72, 2.72, 2.81, 2.82, 3.05, 3.06]}, "next_atom_beyond_those_A": 3.22, "Voronoi_volume_A3": 16.3, "Bader_charge_e": -0.76}, "top_over_its_two_ends_eV": {"r²SCAN": [1.58, 0.4]}, "top_over_the_lowest_form_eV": {"r²SCAN": 1.95}}, {"hop": 3, "between_forms": ["G", "E"], "atoms_that_move_A": [["W", 1.55], ["W", 1.54]], "W_at_the_top": {"height_A": 1.17, "neighbours_A": {"W": [2.42, 2.52, 2.59, 2.6, 2.6, 2.72, 2.85, 2.85]}, "next_atom_beyond_those_A": 3.21, "Voronoi_volume_A3": 15.5, "Bader_charge_e": -0.14}, "top_over_its_two_ends_eV": {"r²SCAN": [0.55, 1.31]}, "top_over_the_lowest_form_eV": {"r²SCAN": 2.09}}], "lowest_route_along_[1-10]": {"hops_in_a_repeat": 5, "repeat_A": {"[1-10]": 4.48, "[22-1]": 0.0}, "highest_hop": 1, "migration_barrier_eV": {"r²SCAN": 1.42, "PBEsol": 1.4, "RPBE": 1.45}}, "lowest_route_along_[22-1]": {"hops_in_a_repeat": 5, "repeat_A": {"[1-10]": 2.24, "[22-1]": 4.75}, "highest_hop": 3, "migration_barrier_eV": {"r²SCAN": 2.09, "PBEsol": 2.01, "RPBE": 2.09}}}], "result": {"in the perfect crystal": {"carried_in_r²SCAN_by": "Re in place of W, with one W vacancy", "activation_energy_eV": {"r²SCAN": 5.31, "PBEsol": 4.94, "RPBE": 4.67}}, "along [1-10]": {"carried_in_r²SCAN_by": "Re as an interstitial, or on a site beside an interstitial W atom", "activation_energy_eV": {"r²SCAN": 3.1, "PBEsol": 2.99, "RPBE": 2.91}}, "along [22-1]": {"carried_in_r²SCAN_by": "Re as an interstitial, or on a site beside an interstitial W atom", "activation_energy_eV": {"r²SCAN": 3.77, "PBEsol": 3.61, "RPBE": 3.55}}, "segregation_energy_eV_negative_if_bound": {"r²SCAN": -0.77, "PBEsol": -0.73, "RPBE": -0.73}, "easiest_top_over_the_lowest_state_in_the_perfect_crystal_eV": {"r²SCAN": 2.33, "PBEsol": 2.26, "RPBE": 2.18}, "easiest_direction_less_the_perfect_crystal_eV": {"r²SCAN": -2.21, "PBEsol": -1.94, "RPBE": -1.76}, "agreement": "The methods agree on the sign. In r²SCAN, PBEsol and RPBE the activation energy is lower along the boundary. They span 0.45 eV, or 20% of the largest.", "with_the_segregation_energy_counted": {"about": "That difference plus the segregation energy is the change in the activation energy of the flux of Re, while it's dilute and in equilibrium with the perfect crystal. A strongly bound one soon fills its sites, and then gains less.", "easiest_direction_less_the_perfect_crystal_eV": {"r²SCAN": -2.98, "PBEsol": -2.67, "RPBE": -2.48}, "agreement": "The methods agree on the sign. In r²SCAN, PBEsol and RPBE that flux has a lower activation energy along the boundary. They span 0.50 eV, or 17% of the largest."}, "log10_rates": {"about": "The common logarithm of (kT/h) exp(−E/kT), per second, with that activation energy as E. The prefactor is assumed, and entropies and correlation are left out, so it may be off by a few powers of ten.", "at_100_C": {"easiest direction": {"r²SCAN": -29.0, "PBEsol": -27.5, "RPBE": -26.4, "spread": 2.6}, "perfect crystal": {"r²SCAN": -58.8, "PBEsol": -53.8, "RPBE": -50.2, "spread": 8.6}}, "at_400_C": {"easiest direction": {"r²SCAN": -10.1, "PBEsol": -9.2, "RPBE": -8.6, "spread": 1.5}, "perfect crystal": {"r²SCAN": -26.6, "PBEsol": -23.8, "RPBE": -21.8, "spread": 4.8}}}}, "structures": {"of": "Re as an interstitial, or on a site beside an interstitial W atom, at the boundary, relaxed in r²SCAN", "cell_A": [[8.9633, 0.0, 0.0], [0.0, 9.507, 0.0], [0.0, 0.0, 26.0919]], "boundary_at_z_A": 13.05, "symbols": "W W W W W W W W W W W W W W W W W W W W W W W W W W W W W W W W W W W W W W W W W W W W W W W W W W W W W W W W W W W W W W W W W W W W W W W W W W W W W W W W W W W W W W W W W W W W W W W W W W W W W W W W W W W W W W W W W W W W W W W W W W W W W W W W W W W W W W W W Re", "lowest_form_A": [[-1.12, 2.42, 0.05], [1.12, 4.51, 0.35], [1.12, 1.89, 1.45], [1.12, 1.8, 24.79], [3.36, 2.42, 0.05], [5.6, 4.51, 0.35], [5.6, 1.89, 1.45], [5.6, 1.8, 24.79], [1.12, 7.17, 0.05], [3.36, 9.26, 0.35], [3.36, 6.64, 1.45], [3.36, 6.55, 24.79], [5.6, 7.17, 0.05], [7.84, 9.26, 0.35], [7.84, 6.64, 1.45], [7.84, 6.55, 24.79], [-1.12, 4.04, 2.1], [3.36, 1.34, 2.85], [1.12, 3.48, 3.59], [1.12, 0.81, 4.35], [-1.12, 2.94, 5.06], [3.36, 0.29, 5.82], [1.12, 2.41, 6.57], [-1.12, 4.52, 7.31], [3.35, 1.89, 8.02], [1.12, 4.0, 8.79], [1.11, 1.34, 9.56], [-1.12, 3.49, 10.31], [3.46, 0.81, 10.9], [1.11, 2.92, 11.73], [3.42, 2.44, 13.1], [1.12, 2.83, 14.51], [3.46, 0.78, 15.31], [-1.11, 3.43, 15.95], [1.12, 1.29, 16.7], [1.12, 3.94, 17.44], [3.36, 1.83, 18.21], [-1.11, 4.46, 18.92], [1.12, 2.35, 19.68], [3.36, 0.23, 20.42], [-1.12, 2.87, 21.16], [1.12, 0.74, 21.89], [1.12, 3.4, 22.66], [3.36, 1.26, 23.42], [-1.12, 3.98, 24.09], [3.36, 4.04, 2.1], [7.84, 1.34, 2.85], [5.6, 3.48, 3.58], [5.6, 0.81, 4.34], [3.36, 2.94, 5.06], [7.84, 0.29, 5.82], [5.6, 2.41, 6.55], [3.35, 4.51, 7.31], [7.84, 1.89, 8.03], [5.6, 4.01, 8.77], [5.6, 1.37, 9.49], [3.36, 3.48, 10.31], [7.72, 0.82, 10.91], [5.59, 2.97, 11.69], [7.79, 2.47, 13.1], [5.68, 0.23, 13.39], [5.6, 2.93, 14.53], [7.75, 0.78, 15.31], [3.36, 3.42, 15.95], [5.61, 1.31, 16.73], [5.6, 3.95, 17.46], [7.85, 1.83, 18.21], [3.36, 4.46, 18.93], [5.6, 2.35, 19.69], [7.85, 0.24, 20.43], [3.36, 2.87, 21.16], [5.6, 0.74, 21.89], [5.6, 3.41, 22.66], [7.84, 1.27, 23.42], [3.36, 3.98, 24.09], [1.12, 8.79, 2.11], [5.6, 6.1, 2.85], [3.36, 8.23, 3.59], [3.36, 5.57, 4.35], [1.12, 7.69, 5.07], [5.6, 5.05, 5.81], [3.36, 7.16, 6.56], [1.12, 9.27, 7.32], [5.6, 6.63, 8.04], [3.36, 8.74, 8.78], [3.35, 6.07, 9.52], [1.11, 8.23, 10.35], [5.6, 5.51, 10.98], [3.41, 7.58, 11.68], [5.6, 7.06, 13.09], [3.36, 5.05, 13.46], [3.41, 7.58, 14.56], [5.61, 5.48, 15.23], [1.12, 8.2, 15.9], [3.36, 6.03, 16.7], [3.36, 8.68, 17.46], [5.61, 6.57, 18.19], [1.12, 9.21, 18.92], [3.36, 7.1, 19.68], [5.6, 4.99, 20.42], [1.12, 7.62, 21.15], [3.36, 5.5, 21.89], [3.36, 8.16, 22.65], [5.6, 6.02, 23.41], [1.12, 8.73, 24.08], [5.6, 8.79, 2.11], [10.08, 6.1, 2.85], [7.84, 8.23, 3.59], [7.84, 5.57, 4.35], [5.6, 7.69, 5.07], [10.08, 5.05, 5.82], [7.84, 7.16, 6.56], [5.6, 9.26, 7.29], [10.08, 6.64, 8.06], [7.84, 8.74, 8.78], [7.85, 6.08, 9.53], [5.6, 8.22, 10.28], [10.08, 5.51, 11.02], [7.8, 7.61, 11.69], [10.08, 7.12, 13.1], [7.85, 5.07, 13.48], [7.8, 7.6, 14.56], [10.09, 5.48, 15.18], [5.6, 8.17, 15.96], [7.85, 6.03, 16.7], [7.85, 8.68, 17.47], [10.09, 6.58, 18.16], [5.6, 9.21, 18.94], [7.85, 7.1, 19.68], [10.09, 4.99, 20.41], [5.6, 7.62, 21.16], [7.85, 5.5, 21.89], [7.84, 8.16, 22.65], [10.08, 6.02, 23.41], [5.6, 8.73, 24.08], [-0.01, 0.14, 13.09], [2.4, 0.04, 13.1]], "top_of_the_easiest_route_A": [[-1.12, 2.42, 0.05], [1.12, 4.51, 0.35], [1.12, 1.89, 1.45], [1.12, 1.8, 24.79], [3.36, 2.42, 0.05], [5.6, 4.51, 0.35], [5.6, 1.89, 1.45], [5.6, 1.8, 24.79], [1.12, 7.17, 0.05], [3.36, 9.26, 0.35], [3.36, 6.64, 1.45], [3.36, 6.55, 24.79], [5.6, 7.17, 0.05], [7.84, 9.26, 0.35], [7.84, 6.64, 1.45], [7.84, 6.55, 24.79], [-1.15, 4.04, 2.1], [3.33, 1.35, 2.85], [1.08, 3.48, 3.59], [1.06, 0.82, 4.34], [-1.18, 2.95, 5.06], [3.28, 0.31, 5.82], [1.03, 2.42, 6.56], [-1.21, 4.53, 7.31], [3.23, 1.9, 8.04], [1.02, 4.01, 8.79], [0.97, 1.37, 9.56], [-1.25, 3.53, 10.3], [3.19, 0.78, 11.01], [1.02, 3.02, 11.73], [3.35, 2.34, 13.12], [1.19, 2.85, 14.51], [3.71, 0.79, 15.4], [-1.01, 3.41, 15.93], [1.27, 1.27, 16.71], [1.23, 3.92, 17.44], [3.48, 1.82, 18.22], [-1.02, 4.45, 18.92], [1.21, 2.34, 19.68], [3.44, 0.22, 20.43], [-1.05, 2.86, 21.16], [1.18, 0.73, 21.89], [1.16, 3.4, 22.66], [3.39, 1.26, 23.42], [-1.09, 3.98, 24.09], [3.34, 4.04, 2.1], [7.81, 1.35, 2.85], [5.56, 3.48, 3.58], [5.55, 0.82, 4.34], [3.29, 2.95, 5.07], [7.77, 0.31, 5.81], [5.51, 2.43, 6.56], [3.26, 4.53, 7.32], [7.73, 1.91, 8.02], [5.49, 4.03, 8.78], [5.4, 1.38, 9.49], [3.24, 3.5, 10.33], [7.48, 0.85, 10.83], [5.48, 2.97, 11.71], [7.77, 2.46, 13.07], [5.76, 0.24, 13.45], [5.66, 2.91, 14.51], [8.01, 0.74, 15.17], [3.48, 3.43, 15.96], [5.8, 1.3, 16.73], [5.72, 3.94, 17.45], [7.97, 1.81, 18.18], [3.45, 4.44, 18.93], [5.7, 2.34, 19.68], [7.93, 0.22, 20.42], [3.43, 2.86, 21.16], [5.66, 0.74, 21.89], [5.65, 3.4, 22.66], [7.87, 1.26, 23.42], [3.39, 3.98, 24.09], [1.1, 8.8, 2.11], [5.57, 6.1, 2.85], [3.32, 8.24, 3.59], [3.31, 5.58, 4.35], [1.06, 7.7, 5.07], [5.53, 5.06, 5.82], [3.28, 7.18, 6.57], [1.02, 9.29, 7.3], [5.5, 6.65, 8.04], [3.24, 8.77, 8.8], [3.26, 6.11, 9.55], [0.98, 8.2, 10.25], [5.49, 5.54, 10.99], [3.29, 7.72, 11.76], [5.61, 7.09, 13.09], [3.41, 4.99, 13.44], [3.5, 7.53, 14.57], [5.72, 5.49, 15.21], [1.26, 8.11, 16.01], [3.47, 6.01, 16.72], [3.5, 8.66, 17.5], [5.71, 6.56, 18.18], [1.22, 9.2, 18.93], [3.45, 7.08, 19.69], [5.68, 4.98, 20.42], [1.19, 7.61, 21.16], [3.42, 5.49, 21.89], [3.41, 8.15, 22.66], [5.63, 6.02, 23.41], [1.15, 8.73, 24.08], [5.58, 8.8, 2.1], [10.06, 6.1, 2.85], [7.8, 8.24, 3.58], [7.79, 5.57, 4.34], [5.54, 7.7, 5.07], [10.01, 5.06, 5.82], [7.76, 7.17, 6.55], [5.49, 9.28, 7.3], [9.99, 6.64, 8.04], [7.71, 8.75, 8.74], [7.73, 6.1, 9.51], [5.46, 8.24, 10.32], [10.0, 5.56, 10.99], [7.74, 7.61, 11.68], [10.09, 7.1, 13.09], [7.91, 5.07, 13.49], [7.95, 7.66, 14.49], [10.18, 5.46, 15.18], [5.75, 8.16, 15.94], [7.95, 6.03, 16.68], [7.97, 8.68, 17.44], [10.18, 6.54, 18.19], [5.72, 9.2, 18.94], [7.93, 7.09, 19.68], [10.16, 4.97, 20.42], [5.67, 7.61, 21.16], [7.9, 5.49, 21.89], [7.89, 8.15, 22.66], [10.11, 6.01, 23.41], [5.63, 8.73, 24.08], [0.27, 0.32, 12.37], [1.95, 0.08, 13.95]]}, "run_times": ["search for forms and paths on the learned potential PET-MAD, 37 runs (127 to 137 atoms): 3 to 934 s each on 8 vCPUs (AMD EPYC, Intel Xeon).", "search for forms and paths on the learned potential PET-MAD, 2 runs (135 to 137 atoms): 1,829 to 8,188 s each on 16 vCPUs (AMD EPYC, Intel Xeon).", "force constants on the learned potential PET-MAD, from which DFT's optimiser starts, 32 runs (135 to 137 atoms): 27 to 226 s each on 8 vCPUs (AMD EPYC, Intel Xeon).", "r²SCAN relaxations of forms, paths and saddles in the DFT code, 40 runs (135 to 137 atoms): 13 to 187 s each on one H100.", "r²SCAN single point, with a search for lower electronic states, in the DFT code, 28 runs (127 to 137 atoms): 30 to 55 s each on one H100.", "PBEsol stresses of the perfect crystal, for its lattice, in the DFT code (1 atoms): 4 s on 16 vCPUs (AMD EPYC).", "PBEsol single point, with a search for lower electronic states, in the DFT code, 13 runs (127 to 137 atoms): 13 to 26 s each on one H100.", "RPBE stresses of the perfect crystal, for its lattice, in the DFT code (1 atoms): 5 s on 16 vCPUs (AMD EPYC).", "RPBE single point, with a search for lower electronic states, in the DFT code, 13 runs (127 to 137 atoms): 14 to 32 s each on one H100.", "PBEsol single point, with a search for lower electronic states, in the DFT code, 2 runs (128 to 136 atoms): 88 to 303 s each on 16 vCPUs (AMD EPYC).", "RPBE single point, with a search for lower electronic states, in the DFT code, 2 runs (128 to 136 atoms): 81 to 293 s each on 16 vCPUs (AMD EPYC).", "r²SCAN relaxations of forms, paths and saddles in the DFT code, 5 runs (127 to 128 atoms): 351 to 1,197 s each on 8 vCPUs (AMD EPYC 9755)."]}